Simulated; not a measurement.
{"formula": "V2CSe2", "space_group": "R-3m", "property": "optical response and colour of a metal", "method": {"name": "r²SCAN+rVV10", "program": "dft", "known_error": "In our tests on 21 metals, its reflectance near 633 nm missed the measured one by 4 percentage points in the median, but by 19 to 28 in copper, TiN and AuAl₂, and in an earlier test by 38 in VN."}, "notes": ["The spectrum is that of independent particles, without local fields or spin–orbit coupling. The free electrons' damping isn't calculated, but taken as 0.1 eV. The transitions between bands are smeared by 0.1 eV, and their lifetimes, which would smooth peaks and dips, are left out.", "A reflectance is a flat surface's at normal incidence, and the colour is that of its mirror reflection in daylight. They and ε are means over polarisations. The film is free-standing and has that mean ε, and the sunlight is AM1.5G. The sphere is far smaller than the wavelength, and a value for a range is a mean over photon energy. The dip is the lowest clear local minimum from 390 to 750 nm, and its place is only rough.", "The lowest plasmon is taken as the first energy at which ε₁ rises through zero with an ε₂ under 2, or under 5 if that zero is sharp. The strongest peak of energy loss can lie far higher."], "caution": "The crystal's structure or ground state is in some doubt; see the notes after the results.", "structure": {"cell": {"a": 3.12, "c": 26.925}, "sites": [["V", "6c", 0, 0, 0.3724], ["C", "3a", 0, 0, 0], ["Se", "6c", 0, 0, 0.2306]], "relaxed_in": "r²SCAN+rVV10", "starting_structure": "a guess, made by putting other elements into a structure that a learned potential had relaxed, and scaling its cell"}, "values": {"unscreened_plasma_energy_of_free_electrons_eV": 1.91, "least_unscreened_plasma_energy_over_polarisations_eV": 0.73, "polarisation_of_plasmon_and_onset": "across c", "lowest_plasmon_eV": 7.94, "interband_onset_eV": null, "reflectance_percent": {"450 nm": 47, "550 nm": 47, "633 nm": 45, "650 nm": 45}, "permittivity_at_633_nm": {"ε1": 12, "ε2": 16}, "dip_in_reflectance": {"wavelength_nm": 400, "reflectance_percent": 43}, "interband_ε2": {"0.5 eV": 43, "0.75 eV": 21, "1 eV": 20, "1.25 eV": 14, "1.5 eV": 12, "2 eV": 16, "3 eV": 15, "5 eV": 7.1}, "colour_CIELAB": {"L*": 74, "a*": -3, "b*": 0, "C*": 3}, "sunlight_absorbed_by_an_opaque_piece_percent": 52, "daylight_through_a_10_nm_film_percent": 24, "width_of_hyperbolic_range_eV": 0.0, "absorption_of_a_small_sphere_in_water_um2_per_um3": {"400 to 700 nm": 11, "700 to 1350 nm": 4.9}, "mean_interband_ε2_from_800_to_2500_nm": 20}, "ground_state": {"method": "r²SCAN+rVV10", "program": "dft", "energy_above_hull_meV_per_atom": 108, "magnetic_order": "antiferromagnetic", "kind_of_order_is_decided_in_this_method": false}, "notes_on_the_results": {"notes": ["The free electrons' plasma energy is 1.91 eV (2.3 across c and 0.7 along c). The plasmon is given for light polarised across c, where the crystal conducts best. That polarisation's ε₁ first rises through zero at 0.23 eV, but with an ε₂ of 119 that is too damped to count as a plasmon. The lowest zero that is sharp, or has little loss, is the plasmon at 7.94 eV. By axis, the lowest plasmons are: 7.94 eV (a zero at 0.23 eV is too damped) across c and none under 8 eV (a zero at 0.10 eV is too damped) along c.", "Up to 8 eV, the mean ε₂ of the transitions between bands has a local peak of 19 at 2.3 eV. For light polarised across c, the ε₂ of the transitions between bands is already over 1 at 0.3 eV, the lowest energy that is looked at, so no onset is given. A clear window, in which it stays under 1 just above the plasmon, is looked for only where the plasmon lies under 5 eV.", "At 633 nm, depending on the polarisation, it reflects 44% across c and 48% along c, a contrast of 4 points.", "The absorption of a small sphere of it in water has no strong, clear peak between 0.5 and 5 eV, but rises to 65 μm² per μm³ by 5 eV. The sphere's plasmon needs ε₁ near −3.5 and a small ε₂.", "From 4.00 eV to 6.65 eV, ε₁ is negative for one polarisation and positive for another, and that is the widest of several such stretches. But to count as hyperbolic it has to be larger in size than ε₂ in both, and no such range is 0.05 eV wide. Within that stretch it comes nearest at 6.00 eV, where ε is −2.9 + 5.1i across c and 3.5 + 7.3i along c.", "These are the figures of the magnetic order that is given, and can change much with that order. The plasma energy and colour can be far off if the moments are false. Local fields would change ε most for light polarised perpendicular to its layers. Its magnetic order, with its orbitals, has less symmetry than the structure, and so adds to any difference between polarisations. Domains, or warmth, would average that part out.", "The remaining notes are on the crystal's structure and ground state.", "The magnetic order is undecided, since the lowest states are too close to rank with confidence. DFT often gives a metal weak moments that the real one lacks, so this one's may not be real."]}, "run_times": {"this_property": ["r²SCAN+rVV10 single point with independent-particle optics (10 atoms, 784 k-points, 196-point k-mesh for the optics, 130 bands, k·p interpolation between the k-points, spin-polarised): 2.6 min on 16 vCPUs (Intel Xeon)."]}}